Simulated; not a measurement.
{"formula": "La2HfO5", "space_group": "Cmcm", "property": "relaxed structure and formation energy", "method": {"name": "r²SCAN", "program": "dft", "known_error": "On oxides and halides in our tests, it missed measured formation enthalpies by 0.07 eV per atom and volumes by 1% on average. Its competing phases and elements may have used any of our builds. Put on one zero, their energies agreed within 0.13 meV per atom in nine of ten, but about one magnetic run in fifty ended in another state."}, "notes": ["A learned potential took the relaxation's first steps, and DFT finished it. No distortion of lower symmetry was looked for, except any that an order of spins or orbitals brings, so the crystal may be unstable against one.", "The values with spin–orbit coupling rest on a further run, with no atom moved. All the others leave it out.", "The hull is built from a list of measured and predicted phases of these elements, in the same method. Most of those were relaxed by a learned potential and then loosely by DFT, which in a few left the potential's cell as it was.", "In our tests the cohesive energies of 22 transition metals missed by 0.4 eV per atom on average, and a compound carries its elements' errors in proportion.", "A label such as O1 counts that element's sites, in the structure's order.", "The formation energy is relative to double hcp La, hcp Hf and O₂ molecules.", "The gap in r²SCAN is typically 20 to 30% too narrow, by our tests."], "values": {"formation_energy_eV_per_atom": -3.689, "energy_above_hull_meV_per_atom": 107, "cohesive_energy_eV_per_atom": 7.24, "band_gap_eV": 3.99, "gap_is_direct": false, "least_direct_gap_eV": 4.07, "density_g_per_cm3": 6.34, "volume_Å3_per_atom": 17.56, "magnetic_order": "none", "formation_energy_with_spin_orbit_eV_per_atom": -3.689, "band_gap_with_spin_orbit_eV": 3.98, "least_direct_gap_with_spin_orbit_eV": 4.06, "dimensions_of_bonding": 3, "is_polar": false, "nearest_neighbours_Å": {"Hf–O": 2.03, "La–O": 2.33}, "neighbours": {"La": "6 O at 2.33 to 2.64 Å", "Hf": "6 O (2 at 2.03 and 4 at 2.17 Å) [HfO₆ octahedron, angles 81 to 104°]", "O1": "2 Hf at 2.17 Å (150° apart) and 2 La at 2.64 Å", "O2": "1 Hf at 2.03 Å and 2 La at 2.34 and 2.39 Å", "O3": "1 Hf at 2.17 Å and 3 La (2 at 2.33 and 1 at 2.54 Å)"}, "shortest_distances_of_other_pairs_Å": {"La–Hf": 3.6, "La–La": 3.7}, "lowest_mixture_of_other_formulas": [{"formula": "La2Hf2O7", "space_group": "Fd-3m", "share_of_atoms": 0.688, "formation_energy_eV_per_atom": -3.848, "structure_is_from": "the Materials Project"}, {"formula": "La2O3", "space_group": "P-3m1", "share_of_atoms": 0.312, "formation_energy_eV_per_atom": -3.683, "structure_is_from": "the Materials Project"}], "energy_above_that_mixture_meV_per_atom": 107}, "structure": {"cell": {"a": 4.194, "b": 12.028, "c": 11.141}, "sites": [["La", "8f", 0, 0.1386, 0.0719], ["Hf", "4c", 0, 0.8311, 0.25], ["O", "4c", 0, 0.2839, 0.25], ["O", "8f", 0, 0.0504, 0.6204], ["O", "8f", 0, 0.2807, 0.5966]], "relaxed_in": "r²SCAN", "before_relaxation": {"source": "a calculated one from the Materials Project", "space_group": "Cmcm", "cell": {"a": 4.228, "b": 12.019, "c": 11.195}, "sites": [["La", "8f", 0, 0.1384, 0.0715], ["Hf", "4c", 0, 0.8296, 0.25], ["O", "4c", 0, 0.283, 0.25], ["O", "8f", 0, 0.0509, 0.6204], ["O", "8f", 0, 0.2828, 0.5972]]}}, "notes_on_the_results": {"notes": ["Through its 6 O, La shares edges with 3 La and 3 Hf, and corners with 3 La (La–O–La 97 to 129°) and 1 Hf. Through its 6 O, Hf shares edges with 6 La, and corners with 2 La and 2 Hf (Hf–O–Hf 150°).", "Another structure of this formula, one from the Materials Project in space group Pnma, lies 80 meV per atom below the crystal. That structure has a formation energy of −3.769 eV per atom and 15.6 Å³ per atom, and is listed with 32 atoms in its primitive cell. On its own mesh of k-points, that structure's gap is 4.4 eV in r²SCAN.", "No moments survive from a start with parallel spins.", "The band gap is indirect, from a point near k = (0.27, 0.67, 0) to Γ. The least direct gap lies at Γ. Here k is in the reciprocal axes of the conventional cell."]}, "run_times": {"relaxation_and_ground_state": ["The learned potential PET-MAD, first guess at the structure, which DFT may not use (16 atoms): 10 s on 4 vCPUs (Intel Xeon).", "r²SCAN single point, 3 runs (16 atoms): from 11 s (24 k-points) to 27 s (162 k-points) on 4 vCPUs (AMD EPYC), summing to 59 s.", "r²SCAN relaxation (16 atoms, 40 k-points, 6 steps): 23 s on 4 vCPUs (AMD EPYC).", "r²SCAN single point with band energies (16 atoms, 40 k-points, bands at 51 k-points): 9 s on 16 vCPUs (AMD EPYC).", "r²SCAN single point with band energies (16 atoms, 40 k-points, bands at 15 k-points): 18 s on 4 vCPUs (AMD EPYC).", "r²SCAN+SOC single point with band energies (16 atoms, 24 k-points, bands at 12 k-points): 20 s on 16 vCPUs (AMD EPYC).", "Together these used 15 vCPU-minutes."]}}